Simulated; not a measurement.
{"formula": "Mg6GeO8", "space_group": "Fm-3m", "property": "point defect", "of": {"defect": "Al on Mg's site"}, "method": {"name": "r²SCAN supercell at one k-point, searched from several starting structures in PBEsol, corrected for its size, and set against HSE06's band edges", "program": "VASP 6.6.1, with our DFT code for the band edges and the permittivity, and pydefect 0.10.1 for the correction", "known_error": "Twenty donors' levels were 0.15 eV from measured ones on average, but the seven deeper than 0.1 eV were 0.4 off and the worst 1.4; formation energies were 0.5 eV off for Schottky and Frenkel pairs, nearly all in halides, and a like calculation of neutral oxygen vacancies was 0.8 eV off."}, "notes": ["Charges from +1 to −1 were calculated, in a supercell of 90 atoms whose images lie 10.3 Å apart. There, at one mean-value k-point, away from Γ, VASP relaxed eight defect structures with PBEsol, and then, with r²SCAN, the best at each charge that the defect held. A relaxation stops, often at its first step in the second functional, once it is predicted to gain under 4 meV more in the first or 8 meV in the second, and that gain is counted. One that runs out of steps may have up to 50 meV left. The size correction (after Kumagai and Oba) uses a static permittivity of 8.7.", "The remaining notes are on the crystal's structure and ground state.", "The gap in r²SCAN is typically 20 to 30% too narrow, by our tests."], "caution": "Some of these results are doubtful; see the notes after them.", "structure": {"cell": {"a": 8.386}, "sites": [["Mg", "24d", 0, 0.25, 0.25], ["Ge", "4a", 0, 0, 0], ["O", "8c", 0.25, 0.25, 0.25], ["O", "24e", 0.2274, 0, 0]], "relaxed_in": "r²SCAN", "starting_structure": "a calculated one from the Alexandria database"}, "values": {"host_band_gap_eV": 6.18, "stable_charges": [1, 0], "further_charges_may_be_stable": true, "transition_levels": [{"charges": "+1/0", "above_valence_band_eV": null, "below_conduction_band_eV": null}], "formation_energy_with_fermi_level_at_valence_band_top_eV": {"+1": -2.74, "0": null, "-1": 9.36}, "formation_energy_with_fermi_level_in_mid_gap_eV": 0.35, "growth_for_these_energies": {"favours_the_defect": "most", "chemical_potentials_from_elements_at_0_K_eV": {"Al": -3.86, "Mg": -2.9}, "in_equilibrium_with": ["the phases into which the crystal would decompose, in its place", "elemental Ge", "solid MgAl₂O₄ from the Materials Project"]}, "unpaired_electrons": {"+1": 0, "0": 1}}, "ground_state": {"method": "r²SCAN", "program": "our DFT code", "energy_above_hull_meV_per_atom": 11, "magnetic_order": "none"}, "notes_on_the_results": {"notes": ["Aligned by the mean electrostatic potential, HSE06's valence-band top lies 0.83 eV below r²SCAN's, and its conduction-band bottom 0.21 eV above r²SCAN's, whose gap is 5.15 eV with the supercell's settings. Unless it is said below, a deep level stays put while those edges move, so its depth changes by that edge's shift.", "It isn't known whether the defect can turn negative.", "At a charge of +1, it has 6 O at 1.98 Å, where Mg had 6 O at 2.10 Å. At a charge of 0 the defect has the localised electron. 38% of its orbital is on one Ge, with 58% in all on six O nearby. The Ge's 6 bonds to O, of 1.90 to 1.95 Å, lengthen by between 0.10 and 0.21 Å.", "These energies put the crystal 11 meV per atom above its competing phases of other formulas, which is within the functional's error, so it is taken as level with them, which narrows the chemical potentials' range or fixes them.", "The following capture's numbers are only for information, and aren't settled, since the energy of one of its two charges isn't. At a charge of 0 the defect can capture a hole from the valence-band top, which frees 5.43 eV. The atoms then move, by 1.6 amu^½ Å in mass-weighted distance, and give 1.84 eV to phonons, so the emission peaks at 3.58 eV. Of that relaxation, 0.43 eV is the correction for the cell's size, mostly for the ions' polarisation beyond it. The motion and its forces are only those within the cell. By the forces that set off that motion, the phonons' mean energy is 66 meV, and so the Huang–Rhys factor is 28. That makes the band 0.82 eV wide at half its height in the cold, and 0.89 eV at 300 K. The two states' parabolas cross 1.7 eV up, which is the classical barrier to capture without light. Any error in HSE06's gap passes into these energies.", "At a charge of 0 the electron is loosely trapped. In our tests such ones came out up to 1.1 eV deeper than in HSE06, so that charge's energy and levels aren't settled.", "These numbers aren't settled, and are only for information. With the Fermi level at the valence-band top, the formation energy came out at 2.69 eV at a charge of 0. A localised carrier's energy is from an orbital of the distorted cell without it, and moves with its band edge from r²SCAN to HSE06. Counted from the valence-band top, the runs put the level (+1/0) at 5.43 eV.", "O₂ is taken as no richer than at 1000 K and 1 bar, and all else is at 0 K. With the Fermi level less than 2.74 eV above the valence-band top its energy is below zero, so it would form until it had pushed the Fermi level back.", "Only the nearest neighbours are listed, so longer bonds may be left out. HSE06 often makes so wide a gap too narrow, by a few tenths of an eV or, in the widest, by over 2 eV, so levels may lie further from one edge or both than is given, and one just inside the true gap may be missed. The edges' error also passes into the formation energies of charged states, and of those with a shallow or localised carrier."]}, "run_times": {"this_property": ["Our DFT code, r²SCAN single point (15 atoms, 4×4×4 k-mesh): 4 s on 4 vCPUs (AMD EPYC).", "Our DFT code, HSE06 single point with band energies (15 atoms, 4×4×4 k-mesh, bands at 1 k-point): 19 s on 16 vCPUs (AMD EPYC).", "Our DFT code, r²SCAN single point with band energies (15 atoms, 5×5×5 k-mesh, bands at 4 k-points): 4 s on 4 vCPUs (AMD EPYC).", "Our DFT code, r²SCAN DFPT Γ-point phonons, permittivity and Born charges with their ground state (15 atoms, 4×4×4 k-mesh, further k-points of its own for the field's response): 16 s on 16 vCPUs (AMD EPYC).", "pydefect, finite-size charge corrections, 11 runs: 2 to 3 s each on 4 vCPUs (AMD EPYC), summing to 28 s.", "Its runs, timed or not, include those on the perfect crystal, and any on an element, but not those behind its hull of competing phases."]}}